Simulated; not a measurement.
{"formula": "LiBaSb", "space_group": "P6_3/mmc", "property": "dielectric response", "method": {"name": "r²SCAN perturbation theory for the field, and r²SCAN+rVV10 finite displacements for the vibrations, at 0 K", "program": "dft", "known_error": "In our tests against measurements, in r²SCAN, electronic permittivities of main-group and closed-shell compounds were typically 4% too high (65 crystals), and static ones under 20 were 4% off (85, mostly measured at room temperature)."}, "notes": ["In our tests on crystals that have gaps under 1.5 eV and no Pb or Bi, the electronic permittivity was up to 40% off.", "The indices and the reflectance, at normal incidence, hold well below the gap and above the vibrations, and the polarisability is by Clausius and Mossotti's relation. A single permittivity is a mean over directions, and the single index and the reflectance follow from the mean electronic permittivity. The principal indices are listed lowest first, and the birefringence is their spread.", "Tensors have x along a and y in the plane of a and b, and a Born tensor is that of the atom at its site's listed position, with a row for each direction of the field.", "The listed frequencies are harmonic, at Γ and transverse, with each degenerate set given once. Stability away from Γ wasn't calculated.", "The values leave out spin–orbit coupling.", "The remaining notes are on the crystal's structure and ground state.", "Without spin–orbit coupling, a narrow gap in r²SCAN+rVV10 of a compound of Sb, Te, Hg or Tl can be too wide as well as too narrow.", "With spin–orbit coupling a gap in r²SCAN+rVV10 is usually too narrow, so it needn't be nearer the real one than the gap without."], "caution": "Some of these results are doubtful; see the notes after them.", "structure": {"cell": {"a": 4.905, "c": 9.107}, "sites": [["Li", "2c", "1/3", "2/3", 0.25], ["Ba", "2a", 0, 0, 0], ["Sb", "2d", "1/3", "2/3", 0.75]], "relaxed_in": "r²SCAN+rVV10", "starting_structure": "a measured one from the Crystallography Open Database"}, "values": {"static_permittivity": 19.3, "electronic_permittivity": 8.53, "ionic_permittivity": 10.8, "refractive_index": 2.92, "principal_refractive_indices": [2.869, 2.869, 3.022], "birefringence": 0.153, "reflectance_below_the_gap": 0.24, "electronic_polarisability_Å3_per_formula_unit": 16.2, "static_permittivity_tensor": [[15.6, 0, 0], [0, 15.6, 0], [0, 0, 26.8]], "electronic_permittivity_tensor": [[8.23, 0, 0], [0, 8.23, 0], [0, 0, 9.13]], "born_charges_e": [{"site": "Li", "mean": 0.88, "tensor": [[0.96, 0, 0], [0, 0.96, 0], [0, 0, 0.72]]}, {"site": "Ba", "mean": 2.56, "tensor": [[2.4, 0, 0], [0, 2.4, 0], [0, 0, 2.87]]}, {"site": "Sb", "mean": -3.44, "tensor": [[-3.36, 0, 0], [0, -3.36, 0], [0, 0, -3.59]]}], "infrared_active_frequencies_cm-1": [77, 93, 221, 332], "permittivity_that_each_adds": [5.72, 4.38, 0.15, 0.5], "other_optical_frequencies_cm-1": [66, 77, 88, 114, 217, 331], "highest_polar_longitudinal_frequency_cm-1": 348}, "ground_state": {"method": "r²SCAN+rVV10", "program": "dft", "energy_above_hull_meV_per_atom": 0, "magnetic_order": "none"}, "notes_on_the_results": {"notes": ["The least direct gap is only 1.22 eV in r²SCAN+rVV10, whose gaps are usually too narrow, so the electronic permittivity and the figures that grow with it may be too large. In our tests r²SCAN's ε∞ was 7% above measurement in GaAs, but 29% in Cu₂O, whose band edge has d states.", "Of the 10.8 that the ions add to the mean permittivity, 5.72 comes from the vibration at 77 cm⁻¹ (kinetic energy 54% Sb and 43% Ba) and 4.38 from that at 93 cm⁻¹ (51% Sb and 48% Ba). The polar vibrations' mean frequency, weighted by what each adds and taken over inverse squares, is 85 cm⁻¹.", "The lowest optical vibration's kinetic energy is 100% Ba, and the highest one's 97% Li.", "The structure's symmetry forbids piezoelectricity."]}, "run_times": {"this_property": ["r²SCAN+rVV10 finite-difference Γ-point phonons with their ground state (6 atoms, 196 k-points): 23 s on 16 vCPUs (AMD EPYC).", "r²SCAN DFPT permittivity and Born charges with their ground state (6 atoms, 196 k-points, further k-points of its own for the field's response): 65 s on 4 vCPUs (Intel Xeon Platinum 8259CL).", "Together these used 10 vCPU-minutes."]}}